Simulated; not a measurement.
{"formula": "LiPtF6", "space_group": "P-31c", "property": "relaxed structure and formation energy", "method": {"name": "r²SCAN", "program": "our DFT code", "known_error": "On oxides and halides in our tests, it missed measured formation enthalpies by 0.07 eV per atom and volumes by 1% on average. Its competing phases and elements may have used any of our builds. Put on one zero, their energies agreed within 0.13 meV per atom in nine of ten, but about one magnetic run in fifty ended in another state."}, "notes": ["A learned potential took the relaxation's first steps, and DFT finished it. No distortion of lower symmetry was looked for, except any that an order of spins or orbitals brings, so the crystal may be unstable against one.", "The values with spin–orbit coupling rest on a further run, with no atom moved and the spins started along c. All the others leave it out. In our tests on six compounds, our DFT code and VASP differed by 0.01 eV per atom on average in the coupling's effect on the formation energy.", "The hull is built from a list of measured and predicted phases of these elements, in the same method. Most of those were relaxed by a learned potential and then loosely by DFT, which in a few left the potential's cell as it was.", "In our tests the cohesive energies of 22 transition metals missed by 0.4 eV per atom on average, and a compound carries its elements' errors in proportion.", "The states at the Fermi level are averaged over about 0.1 eV.", "The formation energy is relative to bcc Li, fcc Pt and F₂ molecules.", "Its two gaps alone don't show whether spin–orbit coupling has inverted the bands.", "Without a U, r²SCAN can turn an insulating oxide or halide with moments into a metal.", "The magnetic orders were compared without spin–orbit coupling, which is strong on Pt, and can change which is lowest.", "r²SCAN can give a metal moments that are too large, or that the real one lacks, and can choose the wrong order."], "caution": "Some of these results are doubtful; see the notes after them.", "values": {"formation_energy_eV_per_atom": -1.879, "energy_above_hull_meV_per_atom": 0, "cohesive_energy_eV_per_atom": 3.45, "band_gap_eV": 0.0, "states_at_fermi_level_per_eV_per_atom": 0.67, "unenhanced_sommerfeld_coefficient_mJ_per_K2_per_mol_of_atoms": 1.59, "density_g_per_cm3": 5.52, "volume_Å3_per_atom": 11.88, "magnetic_order": "ferromagnetic", "kind_of_order_is_decided_in_this_method": true, "net_moment_μB_per_formula_unit": 1.0, "formation_energy_with_spin_orbit_eV_per_atom": -1.918, "band_gap_with_spin_orbit_eV": 0.13, "dimensions_of_bonding": 3, "is_polar": false, "nearest_neighbours_Å": {"Pt–F": 1.9, "Li–F": 2.01}, "neighbours": {"Li": "6 F at 2.01 Å [LiF₆ octahedron, angles 87 to 95°]", "Pt": "6 F at 1.90 Å [PtF₆ octahedron]", "F": "1 Pt at 1.90 Å and 1 Li at 2.01 Å"}, "shortest_distances_of_other_pairs_Å": {"Li–Pt": 3.64}, "lowest_mixture_of_other_formulas": [{"formula": "Li2PtF6", "space_group": "P4_2/mnm", "share_of_atoms": 0.562, "formation_energy_eV_per_atom": -2.35, "structure_is_from": "the Materials Project"}, {"formula": "PtF6", "space_group": "Pnma", "share_of_atoms": 0.438, "formation_energy_eV_per_atom": -1.229, "structure_is_from": "the Materials Project"}], "energy_above_that_mixture_meV_per_atom": -19}, "structure": {"cell": {"a": 4.895, "c": 9.162}, "sites": [["Li", "2c", "1/3", "2/3", 0.25], ["Pt", "2b", 0, 0, 0], ["F", "12i", 0.0137, 0.3213, 0.121]], "relaxed_in": "r²SCAN", "before_relaxation": {"source": "a calculated one from the Alexandria database", "space_group": "P-31c", "cell": {"a": 5.043, "c": 9.381}, "sites": [["Li", "2c", "1/3", "2/3", 0.25], ["Pt", "2b", 0, 0, 0], ["F", "12i", 0.0192, 0.3206, 0.1197]]}}, "notes_on_the_results": {"notes": ["Through its 6 F, Li shares corners with 6 Pt. Through its 6 F, Pt shares corners with 6 Li.", "Another structure of this formula, one from the Materials Project in space group R-3, lies 5 meV per atom below the crystal, which counts as a tie, and its volume is about 2% larger.", "The Pt ions lie on a symmetry axis and, by a rough count from the net moment, may have their d level partly filled. Uniform strains that split it led to no clearly lower state, but no run started from a Jahn–Teller distortion that alternates from ion to ion. So r²SCAN could have missed a gap that needs such a distortion, or an order of the orbitals or charges.", "Spin–orbit coupling takes its largest spin moment from 0.36 to 0.16 μB."]}, "run_times": {"relaxation_and_ground_state": ["The learned potential PET-MAD, first guess at the structure, which DFT may not use (16 atoms): 14 s on 4 vCPUs (AMD EPYC).", "Our DFT code, r²SCAN single point, 7 runs (16 atoms): from 9 s (144 k-points, light settings) to 20 s (192 k-points, spin-polarised, light settings) on 4 vCPUs (Intel Xeon), summing to 1.7 min.", "Our DFT code, r²SCAN single point, 14 runs (spin-polarised): from 9 s (16 atoms, 75 k-points, light settings) to 4.8 min (64 atoms, 192 k-points) on 16 vCPUs (Intel Xeon), summing to 13 min.", "Our DFT code, r²SCAN relaxation, 3 runs (spin-polarised): from 21 s (16 atoms, 256 k-points, 8 steps) to 1.8 min (32 atoms, 96 k-points, 11 steps) on 16 vCPUs (Intel Xeon), summing to 3.4 min.", "Our DFT code, r²SCAN single point with band energies, 2 runs (16 atoms, 768 k-points, spin-polarised): 21 s (bands at 18 k-points) and 41 s (bands at 155 k-points) on 16 vCPUs (Intel Xeon).", "Our DFT code, r²SCAN single point with density of states (16 atoms, 144 k-points, 1,152-point k-mesh for the density of states, spin-polarised): 13 s on 16 vCPUs (Intel Xeon).", "Our DFT code, r²SCAN+SOC single point with density of states (16 atoms, 144 k-points, 1,152-point k-mesh for the density of states): 2.4 min on 16 vCPUs (Intel Xeon).", "Our DFT code, r²SCAN+SOC single point with band energies, 2 runs (16 atoms, 144 k-points): 20 s (with a search for the band edges over many further k-points) and 27 s (bands at 15 k-points) on 16 vCPUs (Intel Xeon).", "Together these used 5.7 vCPU-hours."]}}